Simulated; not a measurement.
{"material": "amorphous SiO₂/largely crystalline HfO₂ with an oxide layer of 50% Dy and 50% P", "family": "dipole layers between amorphous silica and largely crystalline hafnia", "design": {"dopant": "Dy", "codopant": "P", "share": 50}, "added_cations_1e14_per_cm2": {"Dy": 3.63, "P": 3.63}, "method": "Learned potentials made this structure. NEP89 quenched the two films, and PET-MAD relaxed them, and then, with every mass set to 25 u, melted the middle of the stack at 5000 K, held it at 3200 K for 4.5 ps, cooled it to 1400 K in 9 ps and then to 100 K, and relaxed it. r²SCAN in our DFT code at 500 eV (PAW, Γ point, dipole correction) then relaxed it for up to 12 steps, towards 0.12 eV/Å. Atoms tagged 0 stayed where the potentials put them, and those tagged 2 moved as one body. The undoped stacks' and crystalline oxides' values were calculated beforehand in our DFT code, with the same PAW files. A threshold shift is the vacuum step of a blank, which is the same stack with a layer of HfO₂, less this stack's. The learned potential is poor for open 4f shells, so it melted Y in place of Dy, and only the DFT relaxation tells the two apart. There Dy is trivalent, with its 4f electrons held in the core, so their levels are left out of the gap. In trials with P alone, no chain of bonds joined the silica to the hafnia in 3 of 16 cells. The shift of such a cell is that of two separate faces with the oxide between them, and not of a bonded gate stack.", "check_against_measurements": "This method missed its check: for six elements, differences between mean shifts were 0.32 V off, where 0.25 was allowed and predicting no change gives 0.44. That supports a large change's direction, and not its size. The other quantities are unchecked. Measured with Dy alone, in other stacks: about −0.25 V from a 1 nm cap, of which an unknown share reached the interface (Van Elshocht et al., Journal of Vacuum Science and Technology B 27, 209, 2009). No measured shift was compared for P.", "limits": "There is no silicon channel, gate metal or fixed charge, and the layer was put at the interface by hand. The potentials have no explicit long-range electrostatics. PET-MAD's energies favour large dipoles more than r²SCAN's do, so it probably exaggerates differences between layers. The slab's free faces can set its gap. The melt's height is fixed by an assumed volume for each oxide, which the added thickness mostly repeats.", "note": "This is one small glass. Its step scatters from glass to glass by 0.6 to 1.2 V, depending on the layer, so only the mean of many is a prediction. A state's shares are as our DFT code divides it among the atoms, and another division would give other shares.", "caution": "Some of these results are doubtful; see the notes after them.", "zero_of_the_shifts": "The blank only adds HfO₂ to HfO₂, which should shift nothing, yet its vacuum step lies 0.26 ± 0.05 V from that of the stack with no layer, for an unknown cause. So the zero of these shifts is unsure by about that much, and those from the blank were mostly more negative than the measured ones. This layer's mean shift is negative from the blank and positive from the stack with no layer, so the calculation doesn't show which way it moves a threshold.", "threshold_shift_of_all_cells_V": {"mean": -0.204, "standard_error": 0.08, "cells": 128, "mean_from_the_stack_with_no_layer": 0.061}, "r2SCAN": {"vacuum_step_hafnia_less_silica_eV": -1.239, "slab_gap_eV": 4.265, "highest_filled_state_shares": {"Si": 0.03, "O": 0.96, "Hf": 0.0, "P": 0.0, "Dy": 0.01}, "lowest_empty_state_shares": {"Si": 0.0, "O": 0.41, "Hf": 0.59, "P": 0.0, "Dy": 0.0}, "threshold_shift_V": -0.782, "largest_force_left_eV_per_angstrom": 0.212, "dopants": {"Dy": {"effective_coordination_number": 4.93, "oxygen_bond_angstrom": 2.269, "share_of_its_oxygens_on_Si": 0.41, "share_of_its_oxygens_on_Hf": 0.5}, "P": {"effective_coordination_number": 3.93, "oxygen_bond_angstrom": 1.542, "share_of_its_oxygens_on_Si": 0.06, "share_of_its_oxygens_on_Hf": 0.69}}, "Si_O_Si_bridges": 44, "oxygens_on_one_Si": 8, "O_O_bonds": 0}, "structure_from_the_learned_potentials": {"cell_angstrom": [10.5, 10.5, 30.0], "elements": "Si O O Si O O Si O O O O O O O O O O O Si Si O Si O O O O Si Si O O Si O O Si Si O Si O Si Si O O O O Si Si O O O O O O O Si Si O O O Si Si Si O O Si O O O Si O O O Si O Hf Hf O Hf O O O Hf O O Hf O O O O O O Hf Hf Hf O O O O Hf O Hf Hf O O Hf Hf O O Hf O Hf Hf O Hf O Hf O Hf O O O O O Hf O O Hf O O O Hf O O O O O O O O O O O Hf O Hf P Dy O O O P Dy O O O O O O P O P Dy O O Dy O O O O", "tags": "110110010111001001101111011001000100010100000111100100100011011010001010111222122112212221121211222211121221122221121111221122121121211221221112111111111111111111111111", "positions_angstrom": [[3.396, 9.61, 11.552], [3.845, 6.638, 9.941], [6.627, 9.704, 5.529], [0.058, 0.852, 11.27], [6.453, 8.353, 14.529], [6.718, 4.893, 7.722], [4.509, 2.993, 8.436], [5.881, 2.926, 9.277], [7.6, 8.615, 7.82], [1.169, 1.232, 12.476], [6.005, 6.395, 11.744], [7.214, 10.463, 9.951], [5.556, 5.339, 5.385], [1.045, 4.351, 6.046], [3.776, 9.618, 9.92], [8.348, 3.036, 8.386], [1.243, 9.675, 5.66], [7.457, 4.724, 10.286], [10.468, 6.028, 11.273], [0.204, 8.68, 6.436], [4.482, 8.356, 11.903], [7.519, 0.436, 11.5], [3.651, 2.774, 13.167], [0.481, 7.351, 10.428], [4.457, 6.346, 7.505], [9.131, 0.497, 11.912], [5.083, 7.362, 10.732], [7.862, 9.688, 6.605], [9.864, 2.401, 6.349], [0.263, 4.757, 10.309], [4.021, 10.445, 8.545], [7.293, 3.114, 5.937], [2.915, 6.08, 5.412], [0.867, 3.294, 9.992], [3.371, 5.82, 8.568], [4.822, 3.277, 6.856], [7.117, 3.914, 8.966], [0.518, 10.076, 10.362], [1.555, 5.878, 6.302], [7.396, 5.377, 11.758], [3.652, 4.265, 8.985], [3.831, 10.454, 5.425], [1.917, 5.953, 7.883], [3.85, 1.557, 8.635], [6.113, 4.17, 6.384], [2.719, 1.985, 12.131], [6.188, 8.009, 9.79], [8.9, 6.079, 11.808], [6.78, 1.776, 11.913], [1.891, 1.73, 6.278], [5.171, 9.845, 7.564], [2.216, 2.908, 10.851], [8.015, 0.734, 7.094], [0.844, 2.901, 6.782], [7.248, 9.639, 14.026], [9.223, 9.119, 5.927], [2.683, 10.059, 7.71], [0.941, 3.118, 8.396], [10.456, 8.706, 9.651], [7.433, 8.939, 9.392], [2.395, 0.167, 6.223], [2.859, 6.728, 13.866], [7.054, 9.67, 12.411], [8.362, 2.306, 6.915], [2.15, 9.25, 12.468], [4.749, 7.971, 5.506], [0.517, 7.113, 6.044], [4.431, 6.442, 5.891], [8.878, 8.541, 9.983], [0.293, 8.938, 8.043], [10.286, 2.174, 10.419], [5.069, 9.499, 5.964], [7.954, 2.118, 19.023], [6.274, 1.987, 20.389], [1.114, 9.029, 20.482], [3.691, 9.061, 22.795], [4.808, 7.312, 23.084], [6.173, 0.31, 24.556], [1.017, 3.3, 16.998], [3.69, 5.566, 22.796], [4.806, 0.311, 23.081], [4.99, 0.385, 20.973], [5.128, 1.824, 18.848], [7.472, 9.055, 24.185], [3.691, 2.064, 22.794], [10.211, 7.478, 20.984], [8.941, 5.558, 22.796], [6.218, 2.056, 22.598], [8.616, 0.305, 24.607], [0.976, 5.697, 12.536], [8.504, 0.912, 15.838], [2.223, 9.06, 24.189], [2.144, 5.351, 20.689], [3.367, 3.813, 24.608], [0.919, 5.427, 19.187], [7.323, 7.137, 20.049], [8.616, 3.804, 24.606], [4.806, 3.814, 23.082], [8.621, 7.307, 24.613], [7.468, 2.055, 24.182], [8.992, 0.384, 19.151], [8.277, 10.349, 17.394], [6.766, 0.621, 14.64], [2.22, 2.062, 24.184], [3.661, 7.633, 18.98], [0.924, 3.812, 24.558], [8.943, 9.055, 22.795], [0.944, 5.322, 17.147], [1.056, 5.46, 15.07], [10.06, 7.307, 23.087], [10.056, 3.807, 23.083], [0.972, 9.05, 22.605], [7.471, 5.556, 24.185], [10.205, 0.251, 20.868], [6.37, 8.839, 20.489], [3.372, 7.314, 24.615], [0.973, 2.188, 20.557], [4.966, 7.414, 20.991], [5.055, 5.282, 15.4], [2.236, 0.553, 20.599], [6.219, 9.053, 22.601], [6.179, 7.307, 24.558], [3.735, 0.422, 19.265], [10.2, 3.779, 20.994], [6.174, 3.81, 24.556], [2.22, 5.562, 24.188], [7.407, 4.46, 19.802], [0.968, 2.055, 22.6], [7.486, 0.029, 20.374], [7.608, 3.764, 17.814], [6.219, 5.557, 22.6], [5.23, 3.693, 21.034], [0.969, 5.556, 22.602], [0.129, 1.187, 16.104], [10.156, 7.072, 17.039], [3.367, 0.313, 24.606], [8.94, 2.054, 22.792], [2.364, 1.219, 17.551], [0.929, 7.306, 24.563], [0.925, 0.312, 24.557], [5.051, 9.189, 19.0], [5.823, 5.523, 20.412], [2.456, 3.399, 20.523], [10.057, 0.306, 23.083], [1.372, 6.394, 13.904], [5.878, 2.651, 13.58], [3.684, 0.701, 11.791], [0.952, 9.166, 16.236], [5.698, 4.667, 17.718], [4.584, 5.403, 16.874], [9.276, 5.72, 19.93], [0.16, 1.628, 18.604], [9.255, 4.775, 17.794], [4.665, 6.895, 17.316], [3.895, 5.633, 19.668], [0.439, 7.597, 13.956], [7.737, 2.714, 16.097], [1.004, 1.811, 17.253], [8.872, 9.844, 14.463], [0.626, 8.211, 17.36], [0.684, 9.648, 14.118], [2.55, 9.296, 18.952], [3.15, 4.914, 17.06], [5.057, 6.875, 13.909], [2.35, 7.435, 20.63], [0.034, 9.007, 18.611], [1.905, 7.314, 17.658], [6.952, 4.49, 13.01]]}, "structure_after_r2SCAN": {"cell_angstrom": [10.5, 10.5, 30.0], "elements": "Si O O Si O O Si O O O O O O O O O O O Si Si O Si O O O O Si Si O O Si O O Si Si O Si O Si Si O O O O Si Si O O O O O O O Si Si O O O Si Si Si O O Si O O O Si O O O Si O Hf Hf O Hf O O O Hf O O Hf O O O O O O Hf Hf Hf O O O O Hf O Hf Hf O O Hf Hf O O Hf O Hf Hf O Hf O Hf O Hf O O O O O Hf O O Hf O O O Hf O O O O O O O O O O O Hf O Hf P Dy O O O P Dy O O O O O O P O P Dy O O Dy O O O O", "tags": "110110010111001001101111011001000100010100000111100100100011011010001010111222122112212221121211222211121221122221121111221122121121211221221112111111111111111111111111", "positions_angstrom": [[3.351, 9.581, 11.515], [3.81, 6.656, 9.924], [6.627, 9.704, 5.529], [-0.013, 0.847, 11.232], [6.377, 7.99, 14.284], [6.718, 4.893, 7.722], [4.509, 2.993, 8.436], [5.882, 2.925, 9.27], [7.6, 8.615, 7.82], [1.096, 1.203, 12.434], [5.974, 6.394, 11.626], [7.2, 10.523, 9.906], [5.556, 5.339, 5.385], [1.045, 4.351, 6.046], [3.784, 9.603, 9.9], [8.348, 3.036, 8.386], [1.243, 9.675, 5.66], [7.458, 4.673, 10.308], [10.387, 5.999, 11.153], [0.204, 8.68, 6.436], [4.43, 8.342, 11.89], [7.463, 0.415, 11.494], [3.564, 2.754, 13.148], [0.415, 7.329, 10.35], [4.457, 6.346, 7.505], [9.089, 0.434, 11.915], [5.043, 7.407, 10.693], [7.862, 9.688, 6.605], [9.864, 2.401, 6.349], [0.099, 4.732, 10.174], [4.021, 10.445, 8.545], [7.293, 3.114, 5.937], [2.915, 6.08, 5.412], [0.775, 3.281, 9.975], [3.371, 5.82, 8.568], [4.822, 3.277, 6.856], [7.117, 3.914, 8.966], [0.455, 10.087, 10.314], [1.555, 5.878, 6.302], [7.347, 5.389, 11.74], [3.652, 4.265, 8.985], [3.831, 10.454, 5.425], [1.917, 5.953, 7.883], [3.85, 1.557, 8.635], [6.113, 4.17, 6.384], [2.641, 1.962, 12.114], [6.137, 8.061, 9.743], [8.859, 6.073, 11.792], [6.778, 1.734, 12.038], [1.891, 1.73, 6.278], [5.171, 9.845, 7.564], [2.116, 2.901, 10.844], [8.015, 0.734, 7.094], [0.844, 2.901, 6.782], [7.076, 9.329, 13.818], [9.223, 9.119, 5.927], [2.683, 10.059, 7.71], [0.941, 3.118, 8.396], [10.405, 8.707, 9.626], [7.399, 8.979, 9.384], [2.395, 0.167, 6.223], [2.836, 6.548, 13.713], [6.961, 9.536, 12.214], [8.362, 2.306, 6.915], [2.045, 9.183, 12.316], [4.749, 7.971, 5.506], [0.517, 7.113, 6.044], [4.431, 6.442, 5.891], [8.832, 8.556, 9.986], [0.293, 8.938, 8.043], [10.183, 2.166, 10.396], [5.069, 9.499, 5.964], [7.775, 1.831, 18.506], [6.07, 1.702, 19.873], [0.949, 8.776, 19.977], [3.497, 8.781, 22.269], [4.615, 7.032, 22.558], [5.98, 0.029, 24.03], [0.796, 3.031, 16.482], [3.496, 5.286, 22.269], [4.612, 0.031, 22.555], [4.784, 0.103, 20.425], [4.962, 1.545, 18.299], [7.278, 8.775, 23.658], [3.497, 1.783, 22.267], [10.033, 7.197, 20.48], [8.748, 5.278, 22.27], [6.024, 1.775, 22.072], [8.422, 0.025, 24.08], [1.005, 5.587, 12.285], [8.25, 0.662, 15.484], [2.03, 8.779, 23.662], [1.978, 5.127, 20.216], [3.173, 3.533, 24.082], [0.706, 5.152, 18.754], [7.127, 6.835, 19.497], [8.422, 3.524, 24.079], [4.612, 3.534, 22.555], [8.427, 7.027, 24.086], [7.275, 1.774, 23.656], [8.812, 0.101, 18.71], [8.101, 10.03, 16.989], [6.515, 0.232, 14.505], [2.027, 1.781, 23.657], [3.448, 7.365, 18.386], [0.731, 3.532, 24.031], [8.749, 8.775, 22.269], [0.637, 5.034, 16.736], [0.945, 5.274, 14.745], [9.866, 7.027, 22.561], [9.862, 3.526, 22.556], [0.778, 8.77, 22.078], [7.277, 5.276, 23.658], [10.04, -0.01, 20.385], [6.172, 8.53, 19.95], [3.179, 7.034, 24.088], [0.817, 1.946, 20.049], [4.791, 7.116, 20.463], [4.985, 4.631, 15.117], [2.061, 0.301, 20.031], [6.026, 8.773, 22.074], [5.985, 7.027, 24.032], [3.563, 0.138, 18.705], [9.978, 3.467, 20.475], [5.981, 3.53, 24.03], [2.027, 5.282, 23.661], [7.255, 4.125, 19.376], [0.774, 1.775, 22.074], [7.284, -0.265, 19.886], [7.418, 3.51, 17.392], [6.025, 5.277, 22.073], [5.019, 3.418, 20.491], [0.775, 5.275, 22.076], [-0.073, 0.918, 15.611], [9.894, 6.835, 16.605], [3.173, 0.033, 24.08], [8.746, 1.774, 22.266], [2.17, 0.966, 17.03], [0.736, 7.026, 24.037], [0.731, 0.031, 24.031], [4.867, 8.879, 18.434], [5.614, 5.221, 19.816], [2.276, 3.176, 20.078], [9.863, 0.026, 22.556], [1.344, 6.268, 13.657], [5.774, 2.682, 13.682], [3.596, 0.674, 11.772], [0.778, 8.948, 15.898], [5.528, 4.518, 17.516], [4.377, 4.996, 16.504], [9.088, 5.423, 19.522], [-0.031, 1.368, 18.104], [9.077, 4.484, 17.325], [4.406, 6.556, 16.621], [3.67, 5.405, 19.125], [0.413, 7.462, 13.684], [7.362, 2.493, 15.634], [0.802, 1.548, 16.753], [8.688, 9.574, 14.225], [0.395, 7.937, 16.935], [0.488, 9.56, 13.841], [2.357, 9.027, 18.397], [2.982, 4.488, 16.709], [5.032, 6.456, 13.803], [2.194, 7.205, 20.098], [-0.184, 8.725, 18.194], [1.661, 7.003, 17.197], [6.793, 4.604, 13.035]]}, "notes_on_the_results": {"known_limit": "Where our DFT code holds a lanthanide's 4f shell in the core, it uses pslibrary's PAW files with an added f projector. That projector was set by agreement with VASP, so a repeat in VASP isn't wholly independent. "}, "run_times": ["melt and quench of 2 cells with the learned potential PET-MAD, 64 runs (168 atoms): 2,572 to 6,268 s each on 4 vCPUs (AMD EPYC, Intel Xeon).", "r²SCAN relaxation in our DFT code, 128 runs (168 atoms): 143 to 1,090 s each on 16 vCPUs (AMD EPYC, Intel Xeon).", "HSE06 single point in our DFT code, 4 runs (168 atoms): 658 to 1,428 s each on 16 vCPUs (AMD EPYC, Intel Xeon)."]}